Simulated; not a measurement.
{"formula": "Co3Bi2Se2", "space_group": "C2/m", "property": "altermagnetism and spin splitting", "method": {"name": "r²SCAN+rVV10", "program": "dft", "known_error": "Its classing of a given order agreed with a second analysis for all 137 antiferromagnets in our tests, so it is as sure as the calculated order and structure."}, "notes": ["The values leave out spin–orbit coupling.", "The remaining notes are on the crystal's structure and ground state.", "r²SCAN+rVV10 can give a metal moments that are too large, or that the real one lacks, and can choose the wrong order.", "r²SCAN puts the magnetic metals Cr, Fe and Co too low in energy beside many of their compounds, so this crystal's energy above the hull may be too high."], "structure": {"cell": {"a": 10.509, "b": 8.147, "c": 8.364, "beta": 128.75}, "sites": [["Co", "4e", 0.25, 0.25, 0], ["Co", "4g", 0, 0.2415, 0], ["Co", "4i", 0.2085, 0, 0.1523], ["Bi", "4i", 0.0034, 0, 0.7583], ["Bi", "4i", 0.4878, 0, 0.2085], ["Se", "8j", 0.2273, 0.2443, 0.7056]], "relaxed_in": "r²SCAN+rVV10", "starting_structure": "a guess, made by putting other elements into another crystal's structure, and relaxing or resizing it with learned potentials"}, "values": {"is_altermagnet": false, "largest_spin_moment_within_a_sphere_μB": 1.32}, "ground_state": {"method": "r²SCAN+rVV10", "program": "dft", "energy_above_hull_meV_per_atom": 133, "magnetic_order": "antiferromagnetic"}, "notes_on_the_results": {"notes": ["In the calculated order, spins are parallel out to 4.91 Å, and opposed in 1/3 of the Co3–Co3 pairs at 5.16 Å and in none of the Co1–Co1 pairs at 5.25 Å. An element's sites are numbered as they come in the structure. The real crystal's pattern can be another.", "It isn't an altermagnet, since a translation takes one spin's atoms to the other's, which makes the two spins' bands the same at every k-point. None of the orders that were searched is one."]}}